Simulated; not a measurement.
{"material": "TiRu on ZnTe(110)", "family": "metallic compounds on III–V and II–VI semiconductors", "design": {"semiconductor": "ZnTe", "face": "(110)", "contact": "TiRu"}, "name": "TiRu on ZnTe(110)", "semiconductor": "ZnTe", "semiconductor_face": "(110)", "contact": "TiRu", "contact_structure": "relaxed from COD 1537946", "contact_space_group": "Pm-3m", "spin": "none, so any magnetic order is left out", "terminating_element": null, "segregated_element": null, "method": "Periodic cells of alternating semiconductor and contact, each with two interfaces and its own orientation of the contact, which takes the strain. The learned potential PET-MAD chose each cell's endings and arrangement. Our DFT code then relaxed all but the semiconductor's middle in r²SCAN (PAW, 480 eV). A barrier joins r²SCAN's Fermi level to the bulk's HSE06 band edges through the electrostatic potential in that middle, with spin–orbit coupling in the valence edge. It and the interface energy are means of the cell's two interfaces. The interface energy is against the bulk semiconductor and the strained contact, whose strain energy is the learned potential's, at the chemical potentials given, and against the pure element for any added atoms. A relaxation has settled once its forces are under 0.12 eV/Å and the next step promises under 0.03 eV, or once they are under 0.35 eV/Å and two steps have gained under 0.03 eV.", "check_against_measurements": {"summary": "This method failed its comparison with measurements on such contacts. Against 47 published barriers of cleanly laid contacts on III–V crystals, nearly all pure metals and two on an antimony-covered face, it was 0.30 eV off (root mean square), and 0.19 eV too low on average. The difference between two contacts on one crystal was 0.22 eV off, which is worse than the 0.17 eV of predicting none, though the difference between two semiconductors under one metal did beat that. These compounds, the ordered alloys and interface energies are unchecked. So these values are this method's, and aren't known to be a real contact's.", "properties": {}}, "notes": ["every interface is clean and at 0 K; the search lets the outer 3 to 4 Å of each crystal mix, which for a reactive metal can take up most or all of the contact, as that may be only 11 Å thick", "the search is short and can miss the lowest arrangement, and the barriers have no image lowering or band bending", "the k-mesh is shifted to leave out the zone's centre, so states at a band's very edge aren't sampled; a negative barrier means that the Fermi level lies in the band, and its size is rough", "VASP supplied the band edges' small steps from the k-mesh to the true extrema, and the spin–orbit shift", "the comparison with measurements above has no II–VI crystal; in a separate one, electron barriers on ZnS, ZnTe and CdTe were nearly 0.4 eV too low"], "caution": "Some of these results are doubtful; see the notes after them.", "electron_barrier_eV": 0.78, "hole_barrier_eV": 1.18, "hse06_band_gap_eV": 1.96, "interface_energy_J_per_m2": 1.39, "values_are": "means over the cells", "cells_without_a_result": 0, "barrier_standard_error_eV": 0.4, "barrier_standard_error_is": "from the difference between a cell's two interfaces", "chemical_potentials_against_the_elements_eV": {"Zn": -0.57, "Te": -0.57, "Ti": -0.85, "Ru": -0.85}, "cells": [{"contact_face": "(110)", "contact_strains_percent": [-0.3, -0.3], "area_angstrom2": 52.9, "formula": "Ru26Te26Ti26Zn23", "electron_barrier_eV": 0.75, "hole_barrier_eV": 1.21, "interface_energy_J_per_m2": 1.24, "rough_electron_barriers_at_the_semiconductors_upper_and_lower_faces_from_the_field_in_its_middle_eV": [0.09, 1.4], "k_mesh": [4, 4, 1], "largest_force_eV_per_angstrom": 0.069, "relaxation_settled": true, "thickest_mixed_layer_angstrom": 0.0, "contact_atoms": 52, "contact_atoms_over_3.6_angstrom_from_the_semiconductors": 34, "structure_from_the_learned_potential": {"lattice_angstrom": [[4.324, 6.115, 0.0], [-4.324, 6.115, 0.0], [2.18, 2.668, 40.873]], "species": ["Ti", "Ti", "Ti", "Ti", "Ru", "Ru", "Ru", "Ru", "Ru", "Ru", "Ru", "Ru", "Ti", "Ti", "Ti", "Ti", "Te", "Te", "Zn", "Zn", "Te", "Te", "Zn", "Zn", "Zn", "Te", "Te", "Te", "Te", "Zn", "Zn", "Te", "Te", "Zn", "Zn", "Te", "Te", "Zn", "Zn", "Te", "Te", "Zn", "Zn", "Te", "Te", "Zn", "Zn", "Te", "Te", "Zn", "Zn", "Te", "Te", "Zn", "Zn", "Te", "Te", "Zn", "Zn", "Zn", "Zn", "Te", "Te", "Te", "Te", "Ti", "Ti", "Ru", "Ru", "Ru", "Ru", "Ru", "Ru", "Ti", "Ti", "Ti", "Ti", "Ru", "Ru", "Ru", "Ru", "Ti", "Ti", "Ti", "Ti", "Ru", "Ru", "Ru", "Ru", "Ti", "Ti", "Ti", "Ti", "Ru", "Ru", "Ru", "Ru", "Ti", "Ti", "Ti", "Ti"], "cartesian_positions_angstrom": [[-0.01, 7.934, -17.956], [-0.025, 1.819, -17.956], [-0.012, 10.991, -17.934], [-0.021, 4.876, -17.934], [2.146, 3.338, -17.943], [2.146, 6.416, -17.937], [-2.177, 6.414, -17.934], [-2.177, 3.342, -17.928], [-0.01, 9.472, -15.86], [-0.01, 0.289, -15.859], [-0.019, 6.403, -15.858], [-0.019, 3.358, -15.86], [-2.177, 7.928, -15.774], [2.146, 7.944, -15.712], [2.147, 4.878, -15.676], [-2.177, 4.878, -15.621], [-0.128, 10.994, -13.685], [0.099, 4.879, -13.686], [-0.063, 7.933, -13.675], [0.041, 1.818, -13.675], [2.153, 8.317, -12.15], [-2.169, 7.547, -11.998], [-2.158, 4.855, -11.103], [2.16, 6.514, -10.269], [-2.16, 9.067, -9.804], [0.165, 4.788, -9.761], [-0.165, 10.902, -9.763], [2.162, 7.768, -7.688], [-2.162, 7.639, -7.577], [0.06, 6.187, -7.486], [4.263, 6.186, -7.487], [0.0, 10.701, -5.405], [0.0, 4.586, -5.405], [2.162, 3.057, -5.405], [-2.162, 3.057, -5.405], [-2.162, 7.643, -3.243], [2.162, 7.643, -3.243], [-4.324, 6.115, -3.243], [0.0, 6.115, -3.243], [0.0, 10.701, -1.081], [0.0, 4.586, -1.081], [-2.162, 9.172, -1.081], [-2.162, 3.057, -1.081], [-2.162, 7.643, 1.081], [2.162, 7.643, 1.081], [-4.324, 6.115, 1.081], [0.0, 6.115, 1.081], [0.0, 10.701, 3.243], [0.0, 4.586, 3.243], [-2.162, 9.172, 3.243], [-2.162, 3.057, 3.243], [-2.162, 7.643, 5.405], [2.162, 7.643, 5.405], [-4.324, 6.115, 5.405], [0.0, 6.115, 5.405], [0.002, 4.552, 7.557], [0.002, 10.667, 7.557], [-2.158, 9.14, 7.555], [2.166, 9.14, 7.555], [0.012, 12.192, 9.626], [0.012, 6.078, 9.626], [2.169, 7.727, 9.836], [-2.155, 7.727, 9.836], [0.003, 4.582, 11.882], [0.003, 10.697, 11.882], [0.006, 1.463, 12.021], [0.006, 7.578, 12.021], [2.165, 9.033, 12.206], [-2.159, 9.033, 12.206], [0.003, 12.122, 14.193], [0.003, 6.007, 14.193], [0.003, 2.919, 14.239], [0.003, 9.034, 14.239], [-2.16, 7.518, 14.148], [2.164, 7.518, 14.149], [-2.16, 4.506, 14.151], [2.164, 4.506, 14.152], [-2.16, 6.007, 16.387], [-2.16, 9.076, 16.366], [2.163, 6.007, 16.387], [2.163, 9.076, 16.366], [0.002, 1.43, 16.36], [0.001, 4.489, 16.394], [0.001, 7.545, 16.36], [0.001, 10.604, 16.394], [0.002, 12.127, 18.564], [0.002, 2.958, 18.558], [0.002, 6.012, 18.563], [0.002, 9.072, 18.558], [2.163, 7.54, 18.56], [-2.161, 4.485, 18.559], [-2.16, 7.54, 18.56], [2.162, 4.485, 18.559], [2.162, 6.016, 20.731], [2.163, 9.071, 20.73], [-2.158, 6.016, 20.731], [-2.16, 9.071, 20.73], [0.001, 7.543, 20.74], [0.001, 10.6, 20.735], [0.001, 1.43, 20.74], [0.001, 4.486, 20.735]]}, "structure_relaxed_in_r2scan": {"lattice_angstrom": [[4.324, 6.115, 0.0], [-4.324, 6.115, 0.0], [2.179, 2.67, 40.865]], "species": ["Ti", "Ti", "Ti", "Ti", "Ru", "Ru", "Ru", "Ru", "Ru", "Ru", "Ru", "Ru", "Ti", "Ti", "Ti", "Ti", "Te", "Te", "Zn", "Zn", "Te", "Te", "Zn", "Zn", "Zn", "Te", "Te", "Te", "Te", "Zn", "Zn", "Te", "Te", "Zn", "Zn", "Te", "Te", "Zn", "Zn", "Te", "Te", "Zn", "Zn", "Te", "Te", "Zn", "Zn", "Te", "Te", "Zn", "Zn", "Te", "Te", "Zn", "Zn", "Te", "Te", "Zn", "Zn", "Zn", "Zn", "Te", "Te", "Te", "Te", "Ti", "Ti", "Ru", "Ru", "Ru", "Ru", "Ru", "Ru", "Ti", "Ti", "Ti", "Ti", "Ru", "Ru", "Ru", "Ru", "Ti", "Ti", "Ti", "Ti", "Ru", "Ru", "Ru", "Ru", "Ti", "Ti", "Ti", "Ti", "Ru", "Ru", "Ru", "Ru", "Ti", "Ti", "Ti", "Ti"], "cartesian_positions_angstrom": [[-0.007, 7.938, -17.989], [-0.02, 1.823, -17.989], [-0.01, 10.994, -17.964], [-0.019, 4.879, -17.964], [2.148, 3.354, -17.937], [2.148, 6.407, -17.934], [-2.176, 6.408, -17.932], [-2.176, 3.354, -17.925], [-0.016, 9.472, -15.852], [-0.015, 0.293, -15.852], [-0.013, 6.408, -15.852], [-0.012, 3.357, -15.852], [-2.175, 7.932, -15.762], [2.149, 7.949, -15.721], [2.148, 4.881, -15.676], [-2.176, 4.884, -15.624], [-0.092, 10.996, -13.683], [0.062, 4.882, -13.684], [-0.053, 7.933, -13.698], [0.031, 1.817, -13.698], [2.153, 8.305, -12.136], [-2.17, 7.574, -11.993], [-2.163, 4.891, -11.16], [2.158, 6.456, -10.322], [-2.164, 9.084, -9.797], [0.151, 4.796, -9.752], [-0.156, 10.912, -9.754], [2.161, 7.768, -7.658], [-2.163, 7.647, -7.565], [0.064, 6.188, -7.492], [4.257, 6.187, -7.492], [0.0, 10.701, -5.405], [0.0, 4.586, -5.405], [2.162, 3.057, -5.405], [-2.162, 3.057, -5.405], [-2.162, 7.643, -3.243], [2.162, 7.643, -3.243], [-4.324, 6.115, -3.243], [0.0, 6.115, -3.243], [0.0, 10.701, -1.081], [0.0, 4.586, -1.081], [-2.162, 9.172, -1.081], [-2.162, 3.057, -1.081], [-2.162, 7.643, 1.081], [2.162, 7.643, 1.081], [-4.324, 6.115, 1.081], [0.0, 6.115, 1.081], [0.0, 10.701, 3.243], [0.0, 4.586, 3.243], [-2.162, 9.172, 3.243], [-2.162, 3.057, 3.243], [-2.162, 7.643, 5.405], [2.162, 7.643, 5.405], [-4.324, 6.115, 5.405], [0.0, 6.115, 5.405], [0.003, 4.56, 7.551], [0.003, 10.675, 7.552], [-2.159, 9.139, 7.579], [2.165, 9.139, 7.579], [0.007, 12.177, 9.64], [0.006, 6.062, 9.64], [2.167, 7.708, 9.82], [-2.156, 7.708, 9.82], [0.003, 4.586, 11.883], [0.003, 10.699, 11.884], [0.004, 1.456, 12.044], [0.004, 7.571, 12.044], [2.165, 9.015, 12.199], [-2.159, 9.015, 12.199], [0.003, 12.138, 14.187], [0.003, 6.024, 14.186], [0.003, 2.903, 14.244], [0.003, 9.017, 14.244], [-2.158, 7.525, 14.191], [2.165, 7.525, 14.191], [-2.159, 4.523, 14.13], [2.165, 4.523, 14.13], [-2.159, 6.011, 16.375], [-2.159, 9.084, 16.357], [2.165, 6.011, 16.375], [2.165, 9.084, 16.357], [0.003, 1.448, 16.38], [0.003, 4.494, 16.374], [0.003, 7.562, 16.381], [0.003, 10.61, 16.374], [0.003, 12.136, 18.553], [0.003, 2.966, 18.546], [0.003, 6.022, 18.554], [0.003, 9.081, 18.546], [2.166, 7.544, 18.538], [-2.16, 4.496, 18.545], [-2.16, 7.544, 18.538], [2.166, 4.496, 18.545], [2.164, 6.021, 20.728], [2.164, 9.08, 20.725], [-2.158, 6.021, 20.728], [-2.159, 9.08, 20.725], [0.003, 7.551, 20.735], [0.003, 10.606, 20.728], [0.003, 1.438, 20.74], [0.003, 4.494, 20.725]]}}, {"contact_face": "(110)", "contact_strains_percent": [-0.3, -0.3], "area_angstrom2": 79.3, "formula": "Ru42Te39Ti44Zn38", "electron_barrier_eV": 0.81, "hole_barrier_eV": 1.15, "interface_energy_J_per_m2": 1.54, "rough_electron_barriers_at_the_semiconductors_upper_and_lower_faces_from_the_field_in_its_middle_eV": [0.34, 1.28], "k_mesh": [4, 4, 1], "largest_force_eV_per_angstrom": 0.098, "relaxation_settled": true, "thickest_mixed_layer_angstrom": 0.1, "contact_atoms": 86, "contact_atoms_over_3.6_angstrom_from_the_semiconductors": 60, "structure_from_the_learned_potential": {"lattice_angstrom": [[4.324, 6.115, 0.0], [-8.647, 6.115, 0.0], [4.228, -0.397, 43.472]], "species": ["Ti", "Ti", "Ti", "Ti", "Ti", "Ti", "Ru", "Ru", "Ru", "Ru", "Ru", "Ru", "Ru", "Ru", "Ru", "Ti", "Ru", "Ti", "Ru", "Ti", "Ti", "Ru", "Ti", "Ti", "Zn", "Zn", "Ti", "Zn", "Te", "Te", "Te", "Te", "Te", "Te", "Zn", "Zn", "Te", "Zn", "Te", "Te", "Zn", "Zn", "Zn", "Te", "Te", "Te", "Zn", "Zn", "Te", "Te", "Te", "Zn", "Zn", "Zn", "Te", "Te", "Te", "Zn", "Zn", "Zn", "Te", "Te", "Te", "Zn", "Zn", "Zn", "Te", "Te", "Te", "Zn", "Zn", "Zn", "Te", "Te", "Te", "Zn", "Zn", "Zn", "Te", "Te", "Te", "Zn", "Zn", "Zn", "Zn", "Zn", "Te", "Te", "Te", "Zn", "Zn", "Te", "Zn", "Te", "Zn", "Te", "Te", "Te", "Te", "Zn", "Ti", "Zn", "Zn", "Ti", "Ru", "Ti", "Ti", "Ti", "Ru", "Ti", "Ru", "Ru", "Ti", "Ru", "Ru", "Ru", "Ru", "Ru", "Ru", "Ru", "Ru", "Ti", "Ti", "Ti", "Ti", "Ti", "Ti", "Ru", "Ru", "Ru", "Ru", "Ru", "Ru", "Ti", "Ti", "Ti", "Ti", "Ti", "Ti", "Ru", "Ru", "Ru", "Ru", "Ru", "Ru", "Ti", "Ti", "Ti", "Ti", "Ti", "Ti", "Ru", "Ru", "Ru", "Ru", "Ru", "Ru", "Ti", "Ti", "Ti", "Ti", "Ti", "Ti"], "cartesian_positions_angstrom": [[0.349, 1.289, -18.376], [-1.093, 5.359, -18.366], [-5.424, 8.431, -18.337], [-3.977, 4.346, -18.347], [1.775, 6.388, -18.33], [-2.557, 9.45, -18.314], [-6.14, 5.863, -18.369], [-1.826, 2.813, -18.366], [1.048, 3.849, -18.351], [-3.26, 6.918, -18.347], [-0.382, 7.913, -18.336], [-4.705, 10.974, -18.295], [-6.88, 7.877, -16.323], [-2.563, 4.838, -16.317], [-1.107, 9.942, -16.246], [-1.798, 7.33, -16.215], [-1.123, 0.834, -16.21], [-4.713, 6.389, -16.176], [0.367, 5.927, -16.202], [-0.422, 3.325, -16.172], [2.476, 4.268, -16.11], [-4.0, 8.924, -16.131], [-3.289, 2.336, -16.101], [-7.577, 5.395, -16.099], [-5.56, 8.095, -14.147], [0.474, 1.478, -14.132], [2.188, 6.368, -14.088], [-2.215, 9.006, -14.109], [-4.053, 4.66, -14.068], [0.122, 4.646, -13.806], [-4.463, 10.588, -13.69], [-2.198, 1.778, -11.955], [-2.173, 7.69, -11.84], [-6.61, 7.488, -11.81], [-4.342, 6.159, -11.759], [0.05, 6.307, -11.636], [-4.344, 10.815, -9.882], [-6.361, 9.202, -9.712], [-4.338, 4.575, -9.686], [0.052, 4.586, -9.68], [-2.286, 9.27, -9.649], [-2.14, 3.139, -9.617], [-4.311, 12.141, -7.633], [-6.508, 7.638, -7.571], [-2.165, 7.647, -7.567], [2.192, 7.63, -7.562], [-4.338, 6.144, -7.535], [0.008, 6.145, -7.529], [-4.324, 4.586, -5.405], [-4.324, 10.701, -5.405], [0.0, 4.586, -5.405], [-2.162, 9.172, -5.405], [-6.486, 9.172, -5.405], [-2.162, 3.057, -5.405], [-2.162, 7.643, -3.243], [-6.486, 7.643, -3.243], [-2.162, 1.529, -3.243], [-4.324, 6.115, -3.243], [-8.647, 6.115, -3.243], [0.0, 6.115, -3.243], [-4.324, 4.586, -1.081], [-4.324, 10.701, -1.081], [0.0, 4.586, -1.081], [-2.162, 9.172, -1.081], [-6.486, 9.172, -1.081], [-2.162, 3.057, -1.081], [-2.162, 7.643, 1.081], [-6.486, 7.643, 1.081], [-2.162, 1.529, 1.081], [-4.324, 6.115, 1.081], [-8.647, 6.115, 1.081], [0.0, 6.115, 1.081], [-4.324, 4.586, 3.243], [-4.324, 10.701, 3.243], [0.0, 4.586, 3.243], [-2.162, 9.172, 3.243], [-6.486, 9.172, 3.243], [-2.162, 3.057, 3.243], [-2.162, 7.643, 5.405], [-6.486, 7.643, 5.405], [-2.162, 1.529, 5.405], [-4.324, 6.115, 5.405], [-8.647, 6.115, 5.405], [0.0, 6.115, 5.405], [2.16, 3.112, 7.48], [-2.162, 9.201, 7.523], [-4.292, 4.546, 7.547], [-0.032, 4.542, 7.55], [-4.315, 10.719, 7.603], [-2.15, 2.96, 7.604], [-4.399, 6.293, 9.447], [-6.544, 7.78, 9.691], [0.07, 5.956, 9.725], [-2.065, 7.609, 9.747], [-4.294, 12.22, 9.774], [2.151, 7.594, 9.846], [-4.678, 5.012, 11.776], [-4.0, 10.524, 11.855], [0.079, 4.412, 12.01], [-6.26, 8.906, 12.098], [-3.769, 7.625, 12.158], [-2.694, 2.695, 12.215], [-1.004, 7.89, 12.261], [-1.932, 10.078, 14.03], [-5.473, 6.594, 14.101], [-3.288, 4.952, 14.161], [0.904, 1.848, 14.198], [2.405, 6.95, 14.229], [-1.196, 3.414, 14.248], [-0.462, 5.999, 14.227], [-2.633, 7.549, 14.246], [1.64, 4.436, 14.303], [-4.834, 9.138, 14.287], [-4.099, 11.649, 14.322], [0.25, 8.5, 14.325], [-4.801, 4.482, 16.321], [-6.247, 8.517, 16.372], [-1.908, 5.478, 16.381], [-3.34, 9.564, 16.386], [-0.486, 1.412, 16.39], [0.976, 6.498, 16.405], [-6.95, 5.975, 16.335], [-4.089, 6.997, 16.341], [0.253, 3.948, 16.375], [-2.628, 2.934, 16.378], [-1.198, 8.049, 16.394], [3.129, 4.984, 16.398], [1.689, 4.451, 18.582], [-2.638, 7.519, 18.574], [-1.198, 3.44, 18.583], [-4.073, 11.599, 18.577], [-5.519, 6.499, 18.567], [0.236, 8.547, 18.566], [0.966, 1.903, 18.575], [-3.361, 4.977, 18.565], [2.405, 7.011, 18.584], [-4.792, 9.038, 18.572], [-1.919, 10.077, 18.568], [-0.48, 5.986, 18.578], [-6.24, 8.535, 20.752], [-1.92, 5.482, 20.752], [-0.476, 1.404, 20.752], [-3.357, 9.559, 20.75], [-4.801, 4.463, 20.749], [0.962, 6.504, 20.75], [-6.96, 5.988, 20.75], [-2.639, 2.938, 20.752], [3.128, 4.972, 20.751], [-4.08, 7.005, 20.75], [-1.198, 8.034, 20.748], [0.242, 3.949, 20.751], [-5.519, 6.494, 22.928], [-1.2, 3.435, 22.924], [-4.079, 11.601, 22.922], [-2.64, 7.52, 22.929], [0.239, 8.544, 22.932], [1.684, 4.469, 22.923], [-1.919, 10.07, 22.932], [2.404, 7.02, 22.929], [-4.801, 9.048, 22.924], [-3.357, 4.962, 22.931], [-0.483, 5.992, 22.927], [0.966, 1.91, 22.926]]}, "structure_relaxed_in_r2scan": {"lattice_angstrom": [[4.324, 6.115, 0.0], [-8.647, 6.115, 0.0], [4.25, -0.403, 43.449]], "species": ["Ti", "Ti", "Ti", "Ti", "Ti", "Ti", "Ru", "Ru", "Ru", "Ru", "Ru", "Ru", "Ru", "Ru", "Ru", "Ti", "Ru", "Ti", "Ru", "Ti", "Ti", "Ru", "Ti", "Ti", "Zn", "Zn", "Ti", "Zn", "Te", "Te", "Te", "Te", "Te", "Te", "Zn", "Zn", "Te", "Zn", "Te", "Te", "Zn", "Zn", "Zn", "Te", "Te", "Te", "Zn", "Zn", "Te", "Te", "Te", "Zn", "Zn", "Zn", "Te", "Te", "Te", "Zn", "Zn", "Zn", "Te", "Te", "Te", "Zn", "Zn", "Zn", "Te", "Te", "Te", "Zn", "Zn", "Zn", "Te", "Te", "Te", "Zn", "Zn", "Zn", "Te", "Te", "Te", "Zn", "Zn", "Zn", "Zn", "Zn", "Te", "Te", "Te", "Zn", "Zn", "Te", "Zn", "Te", "Zn", "Te", "Te", "Te", "Te", "Zn", "Ti", "Zn", "Zn", "Ti", "Ru", "Ti", "Ti", "Ti", "Ru", "Ti", "Ru", "Ru", "Ti", "Ru", "Ru", "Ru", "Ru", "Ru", "Ru", "Ru", "Ru", "Ti", "Ti", "Ti", "Ti", "Ti", "Ti", "Ru", "Ru", "Ru", "Ru", "Ru", "Ru", "Ti", "Ti", "Ti", "Ti", "Ti", "Ti", "Ru", "Ru", "Ru", "Ru", "Ru", "Ru", "Ti", "Ti", "Ti", "Ti", "Ti", "Ti", "Ru", "Ru", "Ru", "Ru", "Ru", "Ru", "Ti", "Ti", "Ti", "Ti", "Ti", "Ti"], "cartesian_positions_angstrom": [[0.314, 1.279, -18.384], [-1.102, 5.362, -18.407], [-5.438, 8.446, -18.35], [-4.005, 4.345, -18.378], [1.76, 6.387, -18.357], [-2.586, 9.453, -18.332], [-6.165, 5.863, -18.351], [-1.846, 2.822, -18.377], [1.028, 3.848, -18.356], [-3.287, 6.908, -18.351], [-0.401, 7.912, -18.34], [-4.725, 10.976, -18.323], [-6.897, 7.899, -16.307], [-2.588, 4.83, -16.349], [-1.114, 9.926, -16.237], [-1.824, 7.318, -16.215], [-1.128, 0.84, -16.212], [-4.736, 6.406, -16.172], [0.322, 5.943, -16.211], [-0.454, 3.334, -16.201], [2.44, 4.297, -16.122], [-4.004, 8.908, -16.149], [-3.309, 2.306, -16.086], [-7.606, 5.4, -16.076], [-5.546, 8.097, -14.13], [0.477, 1.502, -14.135], [2.262, 6.376, -14.07], [-2.223, 8.997, -14.126], [-4.009, 4.67, -14.092], [0.251, 4.61, -13.832], [-4.434, 10.56, -13.653], [-2.163, 1.765, -11.929], [-2.145, 7.698, -11.838], [-6.604, 7.477, -11.781], [-4.326, 6.183, -11.785], [0.067, 6.301, -11.674], [-4.339, 10.815, -9.853], [-6.35, 9.192, -9.728], [-4.33, 4.586, -9.693], [0.064, 4.592, -9.684], [-2.276, 9.273, -9.658], [-2.135, 3.153, -9.617], [-4.306, 12.147, -7.632], [-6.504, 7.644, -7.558], [-2.16, 7.65, -7.558], [2.193, 7.634, -7.553], [-4.339, 6.149, -7.552], [0.011, 6.144, -7.55], [-4.324, 4.586, -5.405], [-4.324, 10.701, -5.405], [0.0, 4.586, -5.405], [-2.162, 9.172, -5.405], [-6.486, 9.172, -5.405], [-2.162, 3.057, -5.405], [-2.162, 7.643, -3.243], [-6.486, 7.643, -3.243], [-2.162, 1.529, -3.243], [-4.324, 6.115, -3.243], [-8.647, 6.115, -3.243], [0.0, 6.115, -3.243], [-4.324, 4.586, -1.081], [-4.324, 10.701, -1.081], [0.0, 4.586, -1.081], [-2.162, 9.172, -1.081], [-6.486, 9.172, -1.081], [-2.162, 3.057, -1.081], [-2.162, 7.643, 1.081], [-6.486, 7.643, 1.081], [-2.162, 1.529, 1.081], [-4.324, 6.115, 1.081], [-8.647, 6.115, 1.081], [0.0, 6.115, 1.081], [-4.324, 4.586, 3.243], [-4.324, 10.701, 3.243], [0.0, 4.586, 3.243], [-2.162, 9.172, 3.243], [-6.486, 9.172, 3.243], [-2.162, 3.057, 3.243], [-2.162, 7.643, 5.405], [-6.486, 7.643, 5.405], [-2.162, 1.529, 5.405], [-4.324, 6.115, 5.405], [-8.647, 6.115, 5.405], [0.0, 6.115, 5.405], [2.152, 3.114, 7.501], [-2.167, 9.211, 7.537], [-4.298, 4.561, 7.546], [-0.03, 4.563, 7.553], [-4.323, 10.729, 7.591], [-2.149, 2.97, 7.622], [-4.402, 6.292, 9.471], [-6.546, 7.778, 9.696], [0.055, 5.989, 9.751], [-2.082, 7.621, 9.721], [-4.312, 12.225, 9.786], [2.145, 7.62, 9.854], [-4.667, 5.015, 11.786], [-3.971, 10.497, 11.836], [0.05, 4.418, 12.009], [-6.28, 8.964, 12.1], [-3.776, 7.637, 12.13], [-2.705, 2.71, 12.226], [-0.983, 7.858, 12.256], [-1.92, 10.066, 14.107], [-5.468, 6.58, 14.137], [-3.29, 4.974, 14.182], [0.925, 1.826, 14.202], [2.423, 6.953, 14.22], [-1.2, 3.399, 14.236], [-0.466, 6.021, 14.248], [-2.613, 7.568, 14.229], [1.632, 4.416, 14.287], [-4.832, 9.1, 14.3], [-4.127, 11.654, 14.293], [0.244, 8.515, 14.339], [-4.797, 4.482, 16.337], [-6.247, 8.514, 16.382], [-1.907, 5.478, 16.371], [-3.337, 9.556, 16.388], [-0.479, 1.393, 16.38], [0.972, 6.476, 16.396], [-6.946, 5.973, 16.355], [-4.089, 6.998, 16.38], [0.252, 3.938, 16.388], [-2.633, 2.926, 16.406], [-1.196, 8.047, 16.425], [3.134, 4.966, 16.419], [1.688, 4.446, 18.571], [-2.637, 7.512, 18.57], [-1.196, 3.437, 18.569], [-4.075, 11.594, 18.565], [-5.516, 6.496, 18.561], [0.243, 8.539, 18.567], [0.97, 1.899, 18.564], [-3.362, 4.973, 18.557], [2.411, 7.004, 18.576], [-4.792, 9.04, 18.568], [-1.918, 10.072, 18.566], [-0.477, 5.977, 18.567], [-6.242, 8.53, 20.739], [-1.919, 5.474, 20.74], [-0.475, 1.4, 20.74], [-3.358, 9.552, 20.741], [-4.8, 4.459, 20.74], [0.964, 6.495, 20.737], [-6.96, 5.985, 20.738], [-2.641, 2.933, 20.742], [3.123, 4.966, 20.74], [-4.079, 7.002, 20.736], [-1.197, 8.021, 20.738], [0.244, 3.944, 20.738], [-5.522, 6.488, 22.906], [-1.2, 3.431, 22.912], [-4.079, 11.597, 22.902], [-2.641, 7.512, 22.911], [0.24, 8.536, 22.916], [1.682, 4.464, 22.905], [-1.915, 10.062, 22.922], [2.402, 7.017, 22.914], [-4.792, 9.042, 22.902], [-3.36, 4.964, 22.916], [-0.486, 5.985, 22.919], [0.966, 1.903, 22.914]]}}], "notes_on_the_results": {"notes": ["in cell 1 the two interfaces together are rich in the semiconductor's anions, as the search could choose among a face's endings and add atoms; a real contact with fewer to draw on could have another barrier", "the chemical potentials given are in the middle of the range that the two crystals allow; the search could add or remove atoms at those, as if from a reservoir, and the interface energy includes what that gained; had the two crystals been their only source, with pure elements left over, the same cells would give about 1.6 J/m², or less if those elements reacted in turn", "at electron barriers under 0.19 eV the Fermi level is inside r²SCAN's own conduction band, whose electrons may hold the barrier up", "the calculated gap is 0.2 to 0.4 eV narrower than the measured one"]}, "run_times": ["structure search with the learned potential PET-MAD, 4 runs (100 to 163 atoms): 363 to 880 s each on 16 vCPUs (AMD EPYC).", "r²SCAN relaxation in our DFT code, 2 runs (101 to 163 atoms): 135 to 655 s each on 16 vCPUs (Intel Xeon).", "r²SCAN single point in our DFT code (101 atoms): 852 s on 16 vCPUs (Intel Xeon).", "r²SCAN single point in our DFT code (163 atoms): 399 s on 60 vCPUs (AMD EPYC)."]}